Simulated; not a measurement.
{"formula": "Ba9La2S12", "space_group": "C2/m", "property": "surface energy and band edges", "of": {"face": "(1 3 -3)", "termination": "2 S, with Ba9La2S8 at 0.20 Å beneath it as cut"}, "method": {"name": "r²SCAN+rVV10 on a slab, with HSE06 for the band edges that are marked so", "program": "dft", "known_error": "In our tests on ten faces, ionisation energies were on average 0.4 eV off in HSE06 and 0.8 in r²SCAN, and up to 1.1 and 1.7 too low (MgO), and seven faces' affinities 0.3 and 0.4 eV off on average, and up to 0.9 and 1.2; the surface energy is untested."}, "notes": ["The band edges are the crystal's own, and leave out the face's states in the gap.", "The cut breaks 7.6 Ba–S (3.05 to 3.25 Å) and 1.7 La–S (2.95 Å) bonds per nm², for the two new faces together.", "The slab is bare and stoichiometric. A learned potential (PET-OMat) chose its cut and starting positions, from which r²SCAN+rVV10 relaxed it, with its middle held. A reconstruction may have been missed.", "The remaining notes are on the crystal's structure and ground state.", "The gap in r²SCAN+rVV10 is typically 20 to 30% too narrow, by our tests."], "structure": {"cell": {"a": 7.716, "b": 13.362, "c": 14.67, "beta": 100.1}, "sites": [["Ba", "2a", 0, 0, 0], ["Ba", "4g", 0, 0.3305, 0], ["Ba", "4i", 0.2591, 0, 0.741], ["Ba", "8j", 0.2406, 0.3395, 0.7407], ["La", "4h", 0, 0.1667, 0.5], ["S", "4i", 0.0972, 0, 0.3874], ["S", "4i", 0.3757, 0, 0.1253], ["S", "8j", 0.123, 0.1664, 0.8685], ["S", "8j", 0.1451, 0.3173, 0.3874]], "relaxed_in": "r²SCAN+rVV10", "starting_structure": "a calculated one from the Materials Project", "slab": {"atoms": 138, "thickness_A": 18.9, "surface_cell": {"a": 13.36, "b": 18.28, "gamma": 75.9}}}, "values": {"surface_energy_J_per_m2": 0.47, "ionisation_energy_eV": 4.81, "electron_affinity_eV": 2.25, "ionisation_energy_hse06_eV": 5.15, "electron_affinity_hse06_eV": 1.99, "gap_at_face_eV": 2.27, "filled_surface_states_above_valence_top_eV": 0.29, "tensile_surface_stress_averaged_over_directions_N_per_m": 0.7, "outer_atoms_move_out_from_slab_middle_A": {"S": -0.17}}, "ground_state": {"method": "r²SCAN+rVV10", "program": "dft", "energy_above_hull_meV_per_atom": 51, "magnetic_order": "none"}, "run_times": {"this_property": ["The learned potential PET-OMat, first guess at the structure, which DFT may not use (23 atoms): 7 s on 4 vCPUs (Intel Xeon).", "The learned potential PET-OMat, screening and relaxations of candidate slabs, 3 runs (at most 128 atoms): from 83 s (1 face) to 5.8 min (19 faces) on 16 vCPUs, summing to 9.0 min.", "r²SCAN+rVV10 relaxation in a fixed cell, 6 runs (cell with vacuum): from 37 s (46 atoms, 6 k-points, 4 steps) to 79 s (138 atoms, 2 k-points, 5 steps) on 16 vCPUs (AMD EPYC), summing to 5.2 min.", "r²SCAN+rVV10 single point, 12 runs: from 12 s (23 atoms, 32 k-points) to 71 s (138 atoms, 4 k-points, cell with vacuum) on 16 vCPUs, summing to 6.5 min.", "r²SCAN+rVV10 single point with band energies, 3 runs (cell with vacuum): from 2.0 min (69 atoms, 6 k-points, bands at 17 k-points) to 3.7 min (138 atoms, 4 k-points, bands at 12 k-points) on 16 vCPUs (AMD EPYC), summing to 8.9 min.", "r²SCAN+rVV10 single point with band energies, 2 runs (23 atoms, 12 k-points, bands at 1 k-point): 21 to 23 s each on 4 vCPUs (Intel Xeon).", "HSE06 single point with band energies (23 atoms, 12 k-points, bands at 2 k-points): 30 s on 32 vCPUs (Intel Xeon).", "HSE06 single point, 3 runs (cell with vacuum): from 62 s (46 atoms, 2 k-points) to 3.9 min (92 atoms, 1 k-point) on 16 vCPUs, summing to 6.1 min.", "Together these used 9.9 vCPU-hours.", "These runs were for 3 cuts of its faces together."]}}